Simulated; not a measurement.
{"formula": "Mg2VWO6", "space_group": "P1", "property": "magnetocrystalline anisotropy and orbital moments", "method": {"name": "r²SCAN with spin–orbit coupling, by second variation with a local stand-in for r²SCAN's exchange–correlation kernel in the spins' response", "program": "dft", "known_error": "On insulators with first-row d³ or high-spin d⁵ ions in our tests, it missed the measured anisotropy by up to 0.35 meV per magnetic atom."}, "notes": ["The finest k-mesh has 3,136 points, with 69 empty bands and a smearing of 0.1 eV.", "An element's sites are numbered as they come in the structure.", "The remaining notes are on the crystal's structure and ground state.", "The gap in r²SCAN+U may be too narrow, but a U on Mo or W can also open a gap in a crystal that is really a metal.", "The magnetic orders were compared without spin–orbit coupling, which is strong on W, and can change which is lowest.", "r²SCAN+U can choose the wrong magnetic order, or give one to a crystal that really has none."], "caution": "Some of these results are doubtful; see the notes after them.", "values": {"anisotropy_constant_MJ_per_m3": null}, "structure": {"cell": {"a": 5.094, "b": 5.126, "c": 5.463, "alpha": 62.51, "beta": 62.38, "gamma": 60.82}, "sites": [["Mg", "1a", 0, 0, 0], ["Mg", "1a", 0.4942, 0.5106, 0.5013], ["V", "1a", 0.7064, 0.7073, 0.8776], ["W", "1a", 0.205, 0.2076, 0.3819], ["O", "1a", 0.0894, 0.8222, 0.6691], ["O", "1a", 0.3187, 0.5929, 0.1675], ["O", "1a", 0.4147, 0.1024, 0.6558], ["O", "1a", 0.5873, 0.9261, 0.171], ["O", "1a", 0.816, 0.4286, 0.6691], ["O", "1a", 0.9432, 0.3134, 0.1715]], "relaxed_in": "r²SCAN+U (U = 1 eV on V and 3 eV on W)", "starting_structure": "a calculated one from the Materials Project"}, "ground_state": {"method": "r²SCAN+U", "program": "dft", "energy_above_hull_meV_per_atom": 63, "magnetic_order": "ferromagnetic"}, "notes_on_the_results": {"notes": ["None of the figures below is given as a value, since r²SCAN loses the gap that the crystal has in its ground state.", "Spin–orbit coupling is added to the collinear state by second variation. In r²SCAN the spin moments within atomic spheres are V 1.63, W 0.36 μB. This calculation leaves out the U, so its moments and gap differ from the ground state's. The net spin moment gives μ₀M = 0.33 T. The magnetic atoms are taken to be those of V and W.", "The easiest direction comes out as [−0.65 −0.87 1]. Spins along [1 −0.71 0.20] cost 1.06 meV per magnetic atom more, and along [−0.34 0.85 1], the hardest, 1.11. The barrier between the first two is K = 3.22 MJ/m³, to within about 0.33 from the k-points and their smearing.", "Orbital moments within atomic spheres, in second variation, with the spins along [−0.65 −0.87 1] and then along [1 −0.71 0.20], and positive where parallel to the atom's spin: V −0.042 and −0.032; W −0.155 and −0.141; O2 −0.009 and 0.004 μB.", "The remaining notes are on the crystal's structure and ground state.", "The lowest calculated mixture of competing phases rests on the fitted energy of W, with which that metal's compounds are usually off by 0.1 eV for each of its atoms, and seldom by over 0.3. Alloys and other metal-rich compounds of W are left out in r²SCAN+U, and one of them might lower the mixture."]}, "run_times": {"this_property": ["r²SCAN single point with force-theorem magnetic anisotropy, 3 runs (10 atoms, spin-polarised): from 46 s (180 k-points) to 5.9 min (392 k-points, 3,136-point k-mesh for the non-self-consistent bands) on 16 vCPUs (AMD EPYC), summing to 8.2 min.", "pymatgen, Ewald sums of magnetic dipoles: 1 s on 4 vCPUs (AMD EPYC).", "Together these used 2.2 vCPU-hours."]}}